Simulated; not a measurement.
{"formula": "NH4CdBr3", "space_group": "Pnma", "property": "relaxed structure and formation energy", "method": {"name": "r²SCAN+rVV10", "program": "dft", "known_error": "On molecular and organic crystals with hydrogen in our tests, none with a Hubbard U, it put 14 formation energies 0.1 eV per atom below their measured enthalpies, and made volumes 5% too small, on average. Its competing phases and elements may have used any of our builds. Put on one zero, their energies agreed within 0.13 meV per atom in nine of ten, but about one magnetic run in fifty ended in another state."}, "notes": ["The hull is built from a list of measured and predicted phases of these elements, in the same method. Most of those were relaxed by a learned potential and then loosely by DFT, which in a few left the potential's cell as it was.", "The formation energy leaves out zero-point energy, which matters with so much hydrogen, and in our tests those of compounds rich in N–H bonds lay 0.06 to 0.19 eV per atom below their measured enthalpies.", "A label such as H1 counts that element's sites, in the structure's order.", "The gap in r²SCAN+rVV10 is typically 20 to 30% too narrow, by our tests."], "values": {"formation_energy_eV_per_atom": -0.749, "energy_above_hull_meV_per_atom": 0, "cohesive_energy_eV_per_atom": 2.96, "band_gap_eV": 3.43, "gap_is_direct": false, "least_direct_gap_eV": 3.54, "density_g_per_cm3": 4.05, "volume_Å3_per_atom": 16.87, "magnetic_order": "none", "dimensions_of_bonding": 1, "is_polar": false, "nearest_neighbours_Å": {"N–H": 1.02, "H–Br": 2.39, "Cd–Br": 2.69}, "neighbours": {"N": "4 H (1 at 1.02 and 3 at 1.03 Å)", "H1": "1 N at 1.02 Å, facing 2 Br at 2.75 Å (N–H···Br 130°)", "H2": "1 N at 1.03 Å, facing 2 Br at 2.71 Å (N–H···Br 130°)", "H3": "1 N at 1.03 Å, facing 1 Br at 2.39 Å (N–H···Br 158°)", "Cd": "6 Br at 2.69 to 2.84 Å [CdBr₆ octahedron, angles 85 to 96°]", "Br1": "2 H at 2.39 Å (bonded to other atoms) and 1 Cd at 2.69 Å", "Br2": "2 H at 2.75 Å (bonded to other atoms) and 2 Cd at 2.79 Å (Cd–Br–Cd 96°)", "Br3": "3 Cd (1 at 2.80 and 2 at 2.84 Å)"}, "lowest_mixture_of_other_formulas": [{"formula": "NH4Br", "space_group": "P-43m", "share_of_atoms": 0.667, "formation_energy_eV_per_atom": -0.6, "structure_is_from": "the Materials Project"}, {"formula": "CdBr2", "space_group": "P6_3mc", "share_of_atoms": 0.333, "formation_energy_eV_per_atom": -1.048, "structure_is_from": "the Materials Project"}], "energy_above_that_mixture_meV_per_atom": 0}, "structure": {"cell": {"a": 9.53, "b": 4.134, "c": 15.418}, "sites": [["N", "4c", 0.0512, 0.25, 0.1743], ["H", "4c", 0.0801, 0.25, 0.1104], ["H", "4c", 0.1381, 0.25, 0.2134], ["H", "8d", -0.011, 0.0517, 0.1868], ["Cd", "4c", 0.3372, 0.25, 0.9443], ["Br", "4c", 0.2198, 0.25, 0.7854], ["Br", "4c", 0.3321, 0.25, 0.5055], ["Br", "4c", 0.475, 0.25, 0.1047]], "relaxed_in": "r²SCAN+rVV10", "before_relaxation": {"source": "a calculated one from the Materials Project", "space_group": "Pnma", "cell": {"a": 9.214, "b": 4.39, "c": 16.165}, "sites": [["N", "4c", 0.066, 0.25, 0.1707], ["H", "4c", 0.0118, 0.25, 0.1142], ["H", "4c", 0.177, 0.25, 0.1627], ["H", "8d", 0.0346, 0.0601, 0.2038], ["Cd", "4c", 0.3326, 0.25, 0.9413], ["Br", "4c", 0.2179, 0.25, 0.7888], ["Br", "4c", 0.3369, 0.25, 0.499], ["Br", "4c", 0.4652, 0.25, 0.0984]]}}, "notes_on_the_results": {"notes": ["DFT reaches this structure both by itself and after a learned potential has taken the relaxation's first steps. No distortion of lower symmetry was looked for, except any that an order of spins or orbitals brings, so the crystal may be unstable against one.", "Through its 6 Br, Cd shares edges with 4 Cd. That count leaves out N.", "The strongest bonds, judged by their lengths, form chains and separate NH₄ groups, and the shortest contact between those is H–Br at 2.39 Å. Between atoms other than H it is N–Br at 3.37 Å.", "The formation energy is relative to N₂ molecules, H₂ molecules, hcp Cd and solid Br₂.", "No moments survive from a start with parallel spins.", "The band gap is indirect, from a point near k = (0, 0.17, 0.5) to Γ. The least direct gap lies at Γ. Here k is in the reciprocal axes of the conventional cell."]}, "run_times": {"relaxation_and_ground_state": ["The learned potential PET-MAD, first guess at the structure, which DFT may not use (36 atoms): 13 s on 4 vCPUs (Intel Xeon).", "r²SCAN+rVV10 single point, 2 runs (36 atoms, 16 k-points, spin-polarised): 8 to 9 s each on 16 vCPUs (AMD EPYC).", "r²SCAN+rVV10 relaxation, 4 runs (36 atoms): from 9 s (12 k-points, 4 steps) to 31 s (72 k-points, 2 steps) on 16 vCPUs, summing to 73 s.", "r²SCAN+rVV10 single point with band energies, 2 runs (36 atoms, 16 k-points): 7 s (bands at 11 k-points) and 16 s (bands at 46 k-points) on 16 vCPUs (AMD EPYC).", "Together these used 31 vCPU-minutes."]}}